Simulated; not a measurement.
{"formula": "SrGa3(BO3)4", "space_group": "R32", "property": "a calculation that gave no result", "of": {"calculation": "the phonons' Boltzmann equation", "settings": {"functional": "r2SCAN", "temperature": 300, "grain": 100}}, "method": {"name": "the phonons' Boltzmann equation, for the crystal as relaxed in r²SCAN", "program": "dft"}, "notes": ["The remaining notes are on the crystal's structure and ground state.", "Without a U, r²SCAN can turn an insulating oxide or halide with moments into a metal.", "r²SCAN can give a metal moments that are too large, or that the real one lacks, and can choose the wrong order."], "caution": "The crystal's structure or ground state is in some doubt; see the notes after the results.", "structure": {"cell": {"a": 9.497, "c": 7.665}, "sites": [["Sr", "3a", 0, 0, 0], ["Ga", "9d", 0.5547, 0, 0], ["B", "3b", 0, 0, 0.5], ["B", "9e", 0.442, 0, 0.5], ["O", "9e", 0.5889, 0, 0.5], ["O", "9e", 0.855, 0, 0.5], ["O", "18f", 0.0302, 0.2204, 0.1944]], "relaxed_in": "r²SCAN", "starting_structure": "a calculated one from the Alexandria database"}, "ground_state": {"method": "r²SCAN", "program": "dft", "energy_above_hull_meV_per_atom": 84, "magnetic_order": "ferromagnetic", "kind_of_order_is_decided_in_this_method": false}, "notes_on_the_results": {"notes": ["The conductivity isn't settled, since in 1 of the first 2 pairs of displaced supercells the electrons settled with other magnetic moments than the crystal's at rest. The supercells have other k-points and another smearing than the ground state, which can change a metal's moments too.", "The remaining notes are on the crystal's structure and ground state.", "The magnetic order is undecided, since a rougher run with opposed spins, which are slight within the atomic spheres, ended near or below parallel spins and wasn't followed up.", "The ground state's Fermi level lies about 0.2 eV below a gap of about 5.2 eV, with 1 hole between them for every 20 atoms. A functional without exact exchange, or a high symmetry, can spread out a carrier that the real crystal traps."]}, "run_times": {"this_calculation": ["Drawing of randomly displaced supercells: 1 s on 4 vCPUs (AMD EPYC).", "r²SCAN single point, 4 runs (spin-polarised): from 19 s (60 atoms, 36 k-points) to 64 s (100 atoms, 16 k-points) on 16 vCPUs, summing to 2.7 min.", "Together these used 43 vCPU-minutes."]}}